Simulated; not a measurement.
{"formula": "CaMg14Ti", "space_group": "Pm", "property": "Bader charges", "method": {"name": "r²SCAN, with Bader's analysis of the density", "program": "our DFT code", "known_error": "In our tests on over 100 crystals, our DFT code's and VASP's mean charges of an element differed by 0.01 e in the median, and by about 0.3 e at most, in perchlorates, where our DFT code's match a calculation with all the electrons."}, "notes": ["Sites are numbered by element in the order of the structure's list, and are given only where an element's atoms differ by 0.05 e or more.", "A Bader charge is not an oxidation state: in a salt it's usually smaller, and in an alloy it also counts how the atoms share the space.", "Our own script averages the atoms' charges, and gives any maximum of the density on a bond between two like atoms of a non-metal or metalloid to those atoms.", "Electrons between the atoms, as in an electride, count as an atom's unless the density has a maximum there.", "The remaining notes are on the crystal's structure and ground state.", "A non-collinear magnetic order, of which none was calculated, may be lower.", "r²SCAN can give a metal moments that are too large, or that the real one lacks, and can choose the wrong order."], "structure": {"cell": {"a": 6.291, "b": 10.288, "c": 6.311, "beta": 114.15}, "sites": [["Ca", "1a", 0, 0, 0], ["Mg", "1a", 0.0287, 0, 0.5082], ["Mg", "1a", 0.5193, 0, 0.4904], ["Mg", "1b", 0.0293, 0.5, 0.9637], ["Mg", "1b", 0.0434, 0.5, 0.468], ["Mg", "1b", 0.53, 0.5, 0.9681], ["Mg", "1b", 0.5477, 0.5, 0.4679], ["Mg", "2c", 0.22, 0.2494, 0.7829], ["Mg", "2c", 0.2408, 0.2582, 0.286], ["Mg", "2c", 0.7061, 0.256, 0.7732], ["Mg", "2c", 0.73, 0.241, 0.2738], ["Ti", "1a", 0.4961, 0, 0.9852]], "relaxed_in": "r²SCAN", "starting_structure": "a calculated one from the Alexandria database"}, "values": {"mean_charges_e": {"Ca": 1.13, "Mg": 0.05, "Ti": -1.76}, "charges_of_unlike_sites_e": {"Mg1": 0.07, "Mg2": 0.22, "Mg3": -0.15, "Mg4": 0.03, "Mg5": -0.27, "Mg6": -0.84, "Mg7": 0.35, "Mg8": -0.11, "Mg9": 0.02, "Mg10": 0.52}, "mean_basin_volumes_Å3": {"Ca": 15.6, "Mg": 22.6, "Ti": 41.3}}, "ground_state": {"method": "r²SCAN", "program": "our DFT code", "energy_above_hull_meV_per_atom": 86, "magnetic_order": "antiferromagnetic"}, "notes_on_the_results": {"notes": ["The remaining notes are on the crystal's structure and ground state.", "The crystal's relaxation began in space group Amm2 with 16 atoms in the primitive cell, and didn't keep that symmetry."]}, "run_times": {"this_property": ["Our DFT code, r²SCAN single point with Bader charges (32 atoms, 300 k-points, spin-polarised): 18 min on 16 vCPUs (Intel Xeon)."]}}